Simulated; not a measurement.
{"formula": "Pd5In6", "space_group": "Immm", "property": "optical response and colour of a metal", "method": {"name": "r²SCAN", "program": "dft", "known_error": "In our tests on 21 metals, its reflectance near 633 nm missed the measured one by 4 percentage points in the median, but by 19 to 28 in copper, TiN and AuAl₂, and in an earlier test by 38 in VN."}, "notes": ["The spectrum is that of independent particles, without local fields or spin–orbit coupling. The free electrons' damping isn't calculated, but taken as 0.1 eV. The transitions between bands are smeared by 0.1 eV, and their lifetimes, which would smooth peaks and dips, are left out.", "A reflectance is a flat surface's at normal incidence, and the colour is that of its mirror reflection in daylight. They and ε are means over polarisations. The film is free-standing and has that mean ε, and the sunlight is AM1.5G. The sphere is far smaller than the wavelength, and a value for a range is a mean over photon energy.", "The lowest plasmon is taken as the first energy at which ε₁ rises through zero with an ε₂ under 2, or under 5 if that zero is sharp. The strongest peak of energy loss can lie far higher. Over 8 eV ε₁ often grazes zero, so the plasmon can be many eV wide, and another zero could have counted. Its energy hasn't been tested against measurement."], "structure": {"cell": {"a": 4.565, "b": 6.582, "c": 13.592}, "sites": [["Pd", "2a", 0, 0, 0], ["Pd", "4i", 0, 0, 0.3304], ["Pd", "4j", 0.5, 0, 0.1683], ["In", "4h", 0, 0.2379, 0.5], ["In", "8l", 0, 0.2554, 0.1619]], "relaxed_in": "r²SCAN", "starting_structure": "a calculated one from the Alexandria database"}, "values": {"unscreened_plasma_energy_of_free_electrons_eV": 5.54, "least_unscreened_plasma_energy_over_polarisations_eV": 4.79, "polarisation_of_plasmon_and_onset": "along a", "lowest_plasmon_eV": 11.86, "interband_onset_eV": null, "reflectance_percent": {"450 nm": 47, "550 nm": 52, "633 nm": 55, "650 nm": 58}, "permittivity_at_633_nm": {"ε1": -5.0, "ε2": 9.7}, "interband_ε2": {"0.5 eV": 167, "0.75 eV": 53, "1 eV": 24, "1.25 eV": 13, "1.5 eV": 8.9, "2 eV": 9.8, "3 eV": 9.6, "5 eV": 7.2}, "plasmonic_quality_−ε1/ε2_at_633_nm": 0.51, "colour_CIELAB": {"L*": 77, "a*": 1, "b*": 4, "C*": 4}, "sunlight_absorbed_by_an_opaque_piece_percent": 31, "daylight_through_a_10_nm_film_percent": 37, "width_of_hyperbolic_range_eV": 0.0, "absorption_of_a_small_sphere_in_water_um2_per_um3": {"400 to 700 nm": 25, "700 to 1350 nm": 4.3}, "mean_interband_ε2_from_800_to_2500_nm": 41}, "ground_state": {"method": "r²SCAN", "program": "dft", "energy_above_hull_meV_per_atom": 22, "magnetic_order": "none"}, "notes_on_the_results": {"notes": ["The free electrons' plasma energy is 5.54 eV (6.0 along a, 5.8 along b and 4.8 along c). The plasmon is given for light polarised along a, where the crystal conducts best. That polarisation's ε₁ first rises through zero at 3.90 eV, but with an ε₂ of 6.3 that is too damped to count as a plasmon. The lowest zero that is sharp, or has little loss, is the plasmon at 11.86 eV.", "Up to 8 eV, the mean ε₂ of the transitions between bands has a local peak of 11 at 2.2 eV. For light polarised along a, the ε₂ of the transitions between bands is already over 1 at 0.3 eV, the lowest energy that is looked at, so no onset is given. A clear window, in which it stays under 1 just above the plasmon, is looked for only where the plasmon lies under 5 eV.", "At 633 nm, depending on the polarisation, it reflects 54% along a, 55% along b and 56% along c, a contrast of 2 points.", "The absorption of a small sphere of it in water has no strong, clear peak between 0.5 and 5 eV, but rises to 61 μm² per μm³ by 5 eV. The sphere's plasmon needs ε₁ near −3.5 and a small ε₂.", "From 4.23 eV to 4.77 eV, ε₁ is negative for one polarisation and positive for another, and that is the widest of several such stretches. But to count as hyperbolic it has to be larger in size than ε₂ in both, and no such range is 0.05 eV wide. Within that stretch it comes nearest at 4.64 eV, where ε is 0.39 + 7.6i along a, −0.17 + 6.9i along b and 0.14 + 7.2i along c."]}, "run_times": {"this_property": ["r²SCAN single point with independent-particle optics (11 atoms, 320 k-points, 160-point k-mesh for the optics, 171 bands, k·p interpolation between the k-points): 2.1 min on 4 vCPUs (AMD EPYC)."]}}